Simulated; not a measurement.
{"formula": "BaFeO3", "space_group": "Pm-3m", "property": "pair of antisites", "of": {"defect": "Ba and Fe on each other's sites", "ends_as": "another defect, in which an exchanged atom lies far from the site that it was given", "charge": 0}, "method": {"name": "r²SCAN+U (U = 2.5 eV on Fe) supercell, relaxed in a fixed cell", "program": "dft", "known_error": "It wasn't checked against measurement; in our tests larger cells changed it by up to 0.52 eV, and may change it by more where the two atoms aren't neighbours or leave their sites."}, "notes": ["Two nearby atoms of unlike elements, from among Ba and Fe, were exchanged in a ferromagnetic supercell of 60 atoms that repeats every 9.7 Å, and all atoms were relaxed in the fixed cell.", "The remaining notes are on the crystal's structure and ground state.", "r²SCAN+U can choose the wrong magnetic order, or give one to a crystal that really has none."], "caution": "Some of these results are doubtful; see the notes after them.", "structure": {"cell": {"a": 3.962}, "sites": [["Ba", "1a", 0, 0, 0], ["Fe", "1b", 0.5, 0.5, 0.5], ["O", "3c", 0, 0.5, 0.5]], "relaxed_in": "r²SCAN+U (U = 2.5 eV on Fe)", "starting_structure": "a calculated one from the Materials Project"}, "values": {"energy_to_exchange_two_nearby_atoms_eV": 5.63}, "ground_state": {"method": "r²SCAN+U", "program": "dft", "energy_above_hull_meV_per_atom": 48, "magnetic_order": "ferromagnetic"}, "notes_on_the_results": {"notes": ["The pair is Ba–Fe (3.43 Å), whose exchange takes 5.63 eV.", "The exchanged Fe ends 1.1 Å from the site that it was given, so the energy is that of what the swap turns into, and not of a plain pair of antisites. The distances that shorten by 0.4 Å or more, to under 3.6 Å, are 1 Ba–Fe from 3.96 to 3.08 Å, 5 Fe–O from 2.80 to 2.02 Å, 1 Fe–Fe from 3.43 to 2.77 Å, 2 Fe–Fe from 3.43 to 3.02 Å, 2 O–O from 2.80 to 2.37 Å and 2 O–O from 3.96 to 3.53 Å. In all, 1 Fe and 1 O move by 0.8 to 1.1 Å.", "The exchanged atoms' moments: Fe −3.8 μB, against +3.6 on its own site. Each is counted in a sphere whose size follows the atom's shortest bond, so part of a change can come from that. It changes the crystal's net moment by −10.39 μB.", "With a U, electrons can settle in several states. Those beside the swap weren't fully searched, and no start moved an electron between atoms, so a lower state may have been missed.", "One Fe lies 5.6 Å away, about as far as the supercell reaches, yet its bond to one O, which is 4.4 Å from the defect, goes from 1.99 to 2.14 Å. So the distortion may be that of the defect and its copies together, and a lone one's may differ. A learned potential (PET-OMat) gave DFT its first guess. It also pushed the atoms around this pair to look for other minima, and the lowest that it reached in that way led DFT to the form that counts. Also relaxed: the same pair from its first guess, 0.17 eV higher. That comparison is only on the relaxation's coarser k-points.", "The remaining notes are on the crystal's structure and ground state.", "The crystal lies 48 meV per atom above another structure of this formula, in space group R3m.", "The Fe ions lie on a symmetry axis and, by a rough count from the net moment, may have their d level partly filled, and no run started from a Jahn–Teller distortion that alternates from ion to ion. So r²SCAN+U could have missed a gap that needs such a distortion, or an order of the orbitals or charges.", "The crystal comes out as a metal with its U, which suits insulators: a U favours moments, and an order of charges or orbitals that would open a gap can be missed."]}, "run_times": {"this_property": ["The learned potential PET-OMat, relaxations of a supercell with an antisite pair (60 atoms, 1 defect position): 71 s on 16 vCPUs (AMD EPYC).", "r²SCAN+U relaxation in a fixed cell, 5 runs (60 atoms, 3×3×3 k-mesh, spin-polarised): from 90 s (5 steps) to 3.2 min (9 steps) on 16 vCPUs (AMD EPYC), summing to 11 min.", "r²SCAN+U single point, 4 runs (60 atoms, spin-polarised): from 50 s (3×3×3 k-mesh) to 12 min (192 k-points) on 16 vCPUs, summing to 24 min.", "r²SCAN+U single point, 2 runs (5 atoms, spin-polarised): 16 s (324 k-points) and 57 s (2,304 k-points) on 4 vCPUs (AMD EPYC).", "Together these used 9.8 vCPU-hours.", "Its runs, timed or not, include those on the perfect crystal."]}}